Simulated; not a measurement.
{"formula": "CoPdPt2", "space_group": "R-3m", "property": "electric field gradients and quadrupole couplings", "method": {"name": "r²SCAN", "program": "our DFT code", "known_error": "These runs use our DFT code's usual PAW data, as the ground state did."}, "notes": ["The gradients are for atoms at rest. Vzz is the tensor's principal value of largest size. A coupling is the size of eQVzz/h, for the isotope's tabulated quadrupole moment Q (Stone, IAEA, INDC(NDS)-0833, 2021).", "Spin–orbit coupling is left out, which can move the gradients at and beside Pt. In our tests it moved some heavy elements' by next to nothing, and Bi's in Bi₂Se₃ by over half.", "We haven't compared a gradient at Pt with measurement, so the known error doesn't cover it.", "The gradients are those of the magnetic state, whose order, uneven filling of the orbitals or slight distortion can give a site a gradient or an asymmetry that the structure's symmetry forbids. Where it makes a site's atoms differ, the largest is given. An NQR line leaves out the hyperfine field of that order, which would split it.", "The remaining notes are on the crystal's structure and ground state.", "r²SCAN puts the magnetic metals Cr, Fe and Co too low in energy beside many of their compounds, so one that has been made can seem unstable, most of all where that element is among its competing phases.", "r²SCAN can give a metal moments that are too large, or that the real one lacks, and can choose the wrong order."], "caution": "Some of these results are doubtful; see the notes after them.", "values": {"sites": {"Co": {"Vzz_1e21_V_per_m2": 1.43, "asymmetry": 0.0, "isotope": "59Co", "quadrupole_coupling_size_MHz": 14.5, "highest_NQR_line_MHz": 3.11}, "Pd": {"Vzz_1e21_V_per_m2": -2.02, "asymmetry": 0.0, "isotope": "105Pd", "quadrupole_coupling_size_MHz": 32.3, "highest_NQR_line_MHz": 9.69}, "Pt": {"Vzz_1e21_V_per_m2": 4.56, "asymmetry": 0.0, "Vzz_axis": "along c"}}}, "structure": {"cell": {"a": 2.726, "c": 26.656}, "sites": [["Co", "3a", 0, 0, 0], ["Pd", "3b", 0, 0, 0.5], ["Pt", "6c", 0, 0, 0.2554]], "relaxed_in": "r²SCAN", "starting_structure": "a calculated one from the Alexandria database"}, "ground_state": {"method": "r²SCAN", "program": "our DFT code", "energy_above_hull_meV_per_atom": 31, "magnetic_order": "ferromagnetic"}, "notes_on_the_results": {"notes": ["By Löwdin's projections in our DFT code, Pt's d orbitals hold 8.98 electrons, and dxy + dx²−y² − (dxz + dyz)/2 − dz² is −0.10, with z along the axis of Vzz. These counts move charge from anions to cations, so they compare only between sites with like neighbours, and to about 0.03 electron. A positive imbalance makes Vzz more positive, but uneven p orbitals, which aren't counted, often outweigh it.", "The gradient at Pd and Pt is what is left of large parts that cancel. In our repeats of gradients over 0.3 × 10²¹ V/m² that passed our other checks, our DFT code's and VASP's sizes differed by over a quarter at 3 of 36 sites of Pd.", "At Co and Pd, a coarser mesh of k-points may change the gradient by up to a quarter, or by 0.04 × 10²¹ V/m² where it is small.", "The remaining notes are on the crystal's structure and ground state.", "The crystal lies 31 meV per atom above another structure of this formula, one built by analogy with a form of CoNiPt₂, in space group P4/mmm."]}, "run_times": {"this_property": ["Our DFT code, r²SCAN single point with electric field gradients (4 atoms, 21,296 k-points, spin-polarised): 2.3 min on 16 vCPUs (Intel Xeon).", "Our DFT code, r²SCAN single point with electric field gradients on a coarser k-mesh as a check (4 atoms, 8,192 k-points, spin-polarised): 64 s on 16 vCPUs (Intel Xeon).", "Our DFT code, r²SCAN single point (4 atoms, 5,776 k-points, spin-polarised): 48 s on 16 vCPUs (AMD EPYC).", "Together these used 67 vCPU-minutes."]}}